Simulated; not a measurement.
{"formula": "CdZn4Se5", "space_group": "I-4m2", "property": "second-order optical susceptibility", "method": {"name": "r²SCAN perturbation theory to third order, for the electrons at low frequency with the ions held", "program": "The DFT code, with our own scripts for the figures over directions", "known_error": "In our tests on 17 crystals with gaps over 1.5 eV in r²SCAN, a main entry was typically 15% from the one measured with infrared light and at worst 3 times it, in NaNO₂, and small entries were far rougher."}, "notes": ["The response has local fields but no excitons, and keeps r²SCAN's own gap, which is about 1.6 eV on its k-mesh, though a mesh can miss the band edges.", "d is half of χ⁽²⁾, in Voigt's notation with x, y and z along a, b and c. Symmetry, and Kleinman's at low frequency, gives the entries that aren't listed, and all change sign in the inverted crystal.", "A powder's d is Kurtz and Perry's root mean square over orientations, which ignores phase matching. The largest d is a size, without its sign.", "The remaining notes are on the crystal's structure and ground state.", "The gap in r²SCAN is typically 20 to 30% too narrow, by our tests."], "caution": "The crystal's structure or ground state is in some doubt; see the notes after the results.", "values": {"powder_d_pm_per_V": 21.8, "largest_d_with_pump_and_harmonic_polarised_alike_pm_per_V": 29.8, "light_polarised_for_that_d": "at θ = 55° from z and φ = 0° from x", "d_pm_per_V": {"d31": -25.8}, "refractive_indices_for_light_polarised": {"across c": 2.541, "along c": 2.55}, "miller_ratio_pm_per_V": 0.133}, "structure": {"cell": {"a": 4.057, "c": 28.986}, "sites": [["Cd", "2a", 0, 0, 0], ["Zn", "4e", 0, 0, 0.2019], ["Zn", "4e", 0, 0, 0.3944], ["Se", "2c", 0, 0.5, 0.25], ["Se", "4f", 0, 0.5, 0.0578], ["Se", "4f", 0, 0.5, 0.6537]], "relaxed_in": "r²SCAN", "starting_structure": "a calculated one from the Materials Project"}, "ground_state": {"method": "r²SCAN", "program": "dft", "energy_above_hull_meV_per_atom": 9, "magnetic_order": "none"}, "notes_on_the_results": {"notes": ["Miller's ratio is the powder's d over the cube of the mean linear susceptibility. The run bounds its own numerical error at 0.01 pm/V in an entry of d.", "The remaining notes are on the crystal's structure and ground state.", "Learned potentials relaxed some other structures of this formula and put them higher, and DFT didn't calculate them, so one may still be lower."]}, "run_times": {"this_property": ["r²SCAN DFPT Raman tensors and χ⁽²⁾ with their ground state (10 atoms, 49 k-points, 392-point k-mesh for the density and further k-points of its own for the field's response): 9.5 min on 16 vCPUs (AMD EPYC)."]}}